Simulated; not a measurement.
{"formula": "CuCrW2O8", "space_group": "C2/c", "property": "effective masses", "method": {"name": "r²SCAN+U without spin–orbit coupling or phonons, as the bare bands' conductivity masses, averaged over each edge's carriers at 300 K", "program": "The DFT code and BoltzTraP2 26.3.1"}, "notes": ["A carrier's mass is the harmonic mean over directions.", "The distance to the next band is the least at one k-point, among the states within 0.1 eV of the edge.", "The moments are held in their order, which a real crystal may have lost at 300 K. Another order, even of nearly the same energy, can halve or double a heavy mass.", "These masses can depend strongly on the U, and with the same U two codes differed by a quarter in one of our tests. Real carriers in such a crystal may hop as small polarons, which are left out.", "Coordinates of k are in the reciprocal axes of the conventional cell.", "The remaining notes are on the crystal's structure and ground state.", "r²SCAN binds monovalent Cu in oxides too weakly against divalent Cu and the metal, by about 0.1 eV for each Cu atom in our test against measurement. So it makes Cu₂O unstable against CuO and Cu, though the real one is stable.", "In our tests on oxides, the gap in r²SCAN with a U missed measured ones by 0.5 eV on average, and was about as often too wide as too narrow.", "r²SCAN+U can choose the wrong magnetic order, or give one to a crystal that really has none."], "caution": "Some of these results are doubtful; see the notes after them.", "structure": {"cell": {"a": 9.244, "b": 11.368, "c": 4.923, "beta": 90.31}, "sites": [["Cu", "4e", 0, 0.1596, 0.25], ["Cr", "4e", 0, 0.6747, 0.25], ["W", "8f", 0.2489, 0.4106, 0.2572], ["O", "8f", 0.1178, 0.3189, 0.0846], ["O", "8f", 0.1228, 0.1947, 0.6076], ["O", "8f", 0.1354, 0.44, 0.5807], ["O", "8f", 0.145, 0.0486, 0.0563]], "relaxed_in": "r²SCAN+U (U = 1 eV on Cr and 3 eV on W)", "starting_structure": "a calculated one from the Alexandria database"}, "values": {"electron_mass_mₑ": 3.2, "electron_masses_by_direction_mₑ": {"at 13° from the normal to the ab plane": 1.9, "at 13° from a": 4.0, "along b": 6.5}, "electron_density_of_states_mass_mₑ": 5.4, "effective_density_of_conduction_states_at_300_K_per_cm3": 3.2e+20, "conduction_bottom_at": "near k = (0.59, 0, 0.1)", "distance_to_the_next_conduction_band_of_its_spin_eV": 0.1, "hole_mass_mₑ": 5.6, "hole_masses_by_direction_mₑ": {"at 8° from a": 3.6, "at 8° from the normal to the ab plane": 6.4, "along b": 9.9}, "hole_density_of_states_mass_mₑ": 8.3, "effective_density_of_valence_states_at_300_K_per_cm3": 6e+20, "valence_top_at": "near k = (0.7, 0, 0.47)", "distance_to_the_next_valence_band_of_its_spin_eV": 0.01}, "ground_state": {"method": "r²SCAN+U", "program": "dft", "energy_above_hull_meV_per_atom": 28, "magnetic_order": "antiferromagnetic"}, "notes_on_the_results": {"notes": ["The gap of these bands, 0.76 eV, is well under HSE06's, 1.64, but HSE06 can overstate the gaps of such compounds, so either may be the nearer."], "on_the_method": {"known_error": "We have no test on magnets or on bands as narrow as its electrons' and holes', whose masses depend strongly on the functional and the U, and whose real carriers often hop as small polarons."}}, "run_times": {"this_property": ["r²SCAN+U single point with band energies, 6 runs (24 atoms, 168 k-points, spin-polarised): from 34 s (bands at 2 k-points) to 3.1 min (bands at 290 k-points) on 16 vCPUs, summing to 12 min.", "BoltzTraP2, band interpolation and Boltzmann transport (24 atoms, 14 bands, 576 irreducible k-points): 9 s on 4 vCPUs (AMD EPYC).", "Together these used 3.1 vCPU-hours."]}}